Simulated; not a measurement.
{"formula": "MnPt15In4", "space_group": "P4/mmm", "property": "relaxed structure and formation energy", "method": {"name": "r²SCAN", "program": "our DFT code", "known_error": "On magnetic metals in our tests, it missed measured formation enthalpies by 0.08 eV per atom and volumes by 2% on average. Its competing phases and elements may have used any of our builds. Put on one zero, their energies agreed within 0.13 meV per atom in nine of ten, but about one magnetic run in fifty ended in another state."}, "notes": ["A learned potential took the relaxation's first steps, and DFT finished it. No distortion of lower symmetry was looked for, except any that an order of spins or orbitals brings, so the crystal may be unstable against one.", "The values with spin–orbit coupling rest on a further run, with no atom moved and the spins started along c. All the others leave it out. In our tests on six compounds, our DFT code and VASP differed by 0.01 eV per atom on average in the coupling's effect on the formation energy.", "The hull is built from a list of measured and predicted phases of these elements, in the same method. Most of those were relaxed by a learned potential and then loosely by DFT, which in a few left the potential's cell as it was.", "In our tests the cohesive energies of 22 transition metals missed by 0.4 eV per atom on average, and a compound carries its elements' errors in proportion.", "The states at the Fermi level are averaged over about 0.1 eV.", "A label such as Pt1 counts that element's sites, in the structure's order.", "The formation energy is relative to antiferromagnetic δ-Mn (lower in r²SCAN than its usual form), fcc Pt and tetragonal In.", "Our list of phases has no other structure of this formula, so none was compared.", "r²SCAN can give a metal moments that are too large, or that the real one lacks, and can choose the wrong order."], "caution": "Some of these results are doubtful; see the notes after them.", "values": {"formation_energy_eV_per_atom": -0.445, "energy_above_hull_meV_per_atom": 4, "cohesive_energy_eV_per_atom": 5.35, "band_gap_eV": 0.0, "states_at_fermi_level_per_eV_per_atom": 0.85, "unenhanced_sommerfeld_coefficient_mJ_per_K2_per_mol_of_atoms": 2.0, "density_g_per_cm3": 17.93, "volume_Å3_per_atom": 15.93, "magnetic_order": "ferromagnetic", "kind_of_order_is_decided_in_this_method": false, "net_moment_μB_per_formula_unit": 4.59, "formation_energy_with_spin_orbit_eV_per_atom": -0.412, "band_gap_with_spin_orbit_eV": 0.0, "states_at_fermi_level_with_spin_orbit_per_eV_per_atom": 0.77, "dimensions_of_bonding": 3, "is_polar": false, "nearest_neighbours_Å": {"Mn–Pt": 2.76, "Pt–Pt": 2.76, "Pt–In": 2.83}, "neighbours": {"Mn": "12 Pt (8 at 2.76 and 4 at 2.83 Å) [cuboctahedron]", "Pt1": "8 Pt at 2.76 Å and 4 Mn at 2.83 Å [cuboctahedron]", "Pt2, Pt3, Pt4 and Pt6": "8 Pt at 2.83 to 2.84 Å and 4 In at 2.83 to 2.84 Å [cuboctahedron]", "Pt5": "2 Mn at 2.76 Å, 8 Pt (2 at 2.76, 4 at 2.83 and 2 at 2.84 Å) and 2 In at 2.85 Å [cuboctahedron]", "In1 and In2": "12 Pt at 2.83 to 2.85 Å [cuboctahedron]"}, "shortest_distances_of_other_pairs_Å": {"Mn–In": 3.93, "Mn–Mn": 4.0, "In–In": 4.0}, "lowest_mixture_of_other_formulas": [{"formula": "Pt3In", "space_group": "Pm-3m", "share_of_atoms": 0.8, "formation_energy_eV_per_atom": -0.433, "structure_is_from": "the Materials Project"}, {"formula": "MnPt3", "space_group": "Pm-3m", "share_of_atoms": 0.2, "formation_energy_eV_per_atom": -0.515, "structure_is_from": "the Materials Project"}], "energy_above_that_mixture_meV_per_atom": 4}, "structure": {"cell": {"a": 3.998, "c": 19.935}, "sites": [["Mn", "1a", 0, 0, 0], ["Pt", "1c", 0.5, 0.5, 0], ["Pt", "2e", 0, 0.5, 0.5], ["Pt", "2h", 0.5, 0.5, 0.1965], ["Pt", "2h", 0.5, 0.5, 0.3988], ["Pt", "4i", 0, 0.5, 0.0951], ["Pt", "4i", 0, 0.5, 0.2977], ["In", "2g", 0, 0, 0.197], ["In", "2g", 0, 0, 0.399]], "relaxed_in": "r²SCAN", "before_relaxation": {"source": "a calculated one from the Alexandria database", "space_group": "P4/mmm", "cell": {"a": 4.025, "c": 20.126}, "sites": [["Mn", "1a", 0, 0, 0], ["Pt", "1c", 0.5, 0.5, 0], ["Pt", "2e", 0, 0.5, 0.5], ["Pt", "2h", 0.5, 0.5, 0.1955], ["Pt", "2h", 0.5, 0.5, 0.3981], ["Pt", "4i", 0, 0.5, 0.094], ["Pt", "4i", 0, 0.5, 0.2971], ["In", "2g", 0, 0, 0.1963], ["In", "2g", 0, 0, 0.3989]]}}, "notes_on_the_results": {"notes": ["The relaxed crystal is itself among the listed phases, one from Alexandria.", "The magnetic order is undecided, since the lowest states are too close to rank with confidence."]}, "run_times": {"relaxation_and_ground_state": ["The learned potential PET-OMat, first guess at the structure, which DFT may not use (20 atoms): 9 s on 4 vCPUs (AMD EPYC).", "Our DFT code, r²SCAN single point (20 atoms, 32 k-points, spin-polarised): 27 s on 4 vCPUs (Intel Xeon).", "Our DFT code, r²SCAN single point, 13 runs (spin-polarised): from 22 s (20 atoms, 144 k-points, light settings) to 6.9 min (80 atoms, 64 k-points, light settings) on 16 vCPUs (Intel Xeon), summing to 19 min.", "Our DFT code, r²SCAN relaxation (20 atoms, 128 k-points, spin-polarised, 5 steps): 15 s on 16 vCPUs (AMD EPYC).", "Our DFT code, r²SCAN single point with band energies (20 atoms, 676 k-points, bands at 96 k-points, spin-polarised): 41 s on 16 vCPUs (AMD EPYC).", "Our DFT code, r²SCAN single point with density of states (20 atoms, 50 k-points, 400-point k-mesh for the density of states, spin-polarised): 14 s on 16 vCPUs (AMD EPYC).", "Our DFT code, r²SCAN+SOC single point with density of states (20 atoms, 50 k-points, 400-point k-mesh for the density of states): 45 s on 16 vCPUs (AMD EPYC).", "Together these used 5.6 vCPU-hours."]}}